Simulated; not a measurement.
{"material": "amorphous SiO₂/largely crystalline HfO₂ with an oxide layer of 75% V and 25% Ti", "family": "dipole layers between amorphous silica and largely crystalline hafnia", "design": {"dopant": "V", "codopant": "Ti", "share": 25}, "added_cations_1e14_per_cm2": {"Ti": 1.81, "V": 5.44}, "method": "Learned potentials made this structure. NEP89 quenched the two films, and PET-MAD relaxed them, and then, with every mass set to 25 u, melted the middle of the stack at 5000 K, held it at 3200 K for 4.5 ps, cooled it to 1400 K in 9 ps and then to 100 K, and relaxed it. r²SCAN at 500 eV (PAW, Γ point, dipole correction) then relaxed it for up to 12 steps, towards 0.12 eV/Å. Atoms tagged 0 stayed where the potentials put them, and those tagged 2 moved as one body. The undoped stacks' and crystalline oxides' values were calculated beforehand in the DFT code, with the same PAW files. A threshold shift is the vacuum step of a blank, which is the same stack with a layer of HfO₂, less this stack's.", "check_against_measurements": "This method missed its check: for six elements, differences between mean shifts were 0.32 V off, where 0.25 was allowed and predicting no change gives 0.44. That supports a large change's direction, and not its size. The other quantities are unchecked. Measured with Ti alone, in other stacks: about +0.25 V for 1 nm of its oxide (Maeng et al., Applied Physics Letters 96, 082905, 2010). No measured shift was compared for V.", "limits": "There is no silicon channel, gate metal or fixed charge, and the layer was put at the interface by hand. The potentials have no explicit long-range electrostatics. PET-MAD's energies favour large dipoles more than r²SCAN's do, so it probably exaggerates differences between layers. The slab's free faces can set its gap. The melt's height is fixed by an assumed volume for each oxide, which the added thickness mostly repeats.", "note": "This is one small glass. Its step scatters from glass to glass by 0.6 to 1.2 V, depending on the layer, so only the mean of many is a prediction. A state's shares are as the DFT code divides it among the atoms, and another division would give other shares.", "zero_of_the_shifts": "The blank only adds HfO₂ to HfO₂, which should shift nothing, yet its vacuum step lies 0.26 ± 0.05 V from that of the stack with no layer, for an unknown cause. So the zero of these shifts is unsure by about that much, and those from the blank were mostly more negative than the measured ones. This layer's mean shift is negative from the blank and positive from the stack with no layer, so the calculation doesn't show which way it moves a threshold.", "threshold_shift_of_all_cells_V": {"mean": -0.222, "standard_error": 0.061, "cells": 125, "mean_from_the_stack_with_no_layer": 0.061}, "r2SCAN": {"vacuum_step_hafnia_less_silica_eV": -0.22, "slab_gap_eV": 1.836, "highest_filled_state_shares": {"Si": 0.0, "O": 0.93, "Hf": 0.06, "Ti": 0.0, "V": 0.0}, "lowest_empty_state_shares": {"Si": 0.0, "O": 0.23, "Hf": 0.03, "Ti": 0.0, "V": 0.74}, "threshold_shift_V": -1.028, "largest_force_left_eV_per_angstrom": 0.112, "dopants": {"Ti": {"effective_coordination_number": 3.7, "oxygen_bond_angstrom": 1.822, "share_of_its_oxygens_on_Si": 0.43, "share_of_its_oxygens_on_Hf": 0.14}, "V": {"effective_coordination_number": 3.81, "oxygen_bond_angstrom": 1.715, "share_of_its_oxygens_on_Si": 0.05, "share_of_its_oxygens_on_Hf": 0.57}}, "Si_O_Si_bridges": 46, "oxygens_on_one_Si": 4, "O_O_bonds": 0}, "structure_from_the_learned_potentials": {"cell_angstrom": [10.5, 10.5, 30.0], "elements": "Si O O O O O O Si O Si O O Si O Si Si O O O O O O O Si O Si Si Si O Si O O Si O Si O O O Si Si O O O O O O Si Si O O O O O O Si Si O O O O O Si Si O O O O Si O Si O Si Hf O O Hf O O Hf Hf Hf O O Hf O O Hf O O O O O O Hf Hf O O Hf O O O O O O O O Hf O O Hf O O Hf Hf O O Hf O O O O O O Hf O Hf O O O Hf O O O Hf Hf Hf Hf O O O O O Hf Hf O Ti O Ti O O V O O O O O O O O V O V O O V O V O O O V", "tags": "111010101010111010011001010101100011111010010110000111001101001101000001211112221112221121212212111211121112221221221211222121111212212121212222111111111111111111111111111", "positions_angstrom": [[8.945, 3.53, 11.562], [2.109, 10.338, 11.498], [8.608, 6.81, 14.434], [4.388, 4.452, 6.226], [2.571, 7.642, 11.692], [7.135, 4.186, 6.159], [2.085, 2.508, 11.91], [8.097, 5.47, 6.535], [6.258, 2.719, 12.318], [2.338, 1.19, 5.97], [6.256, 1.37, 9.987], [5.652, 2.505, 7.604], [5.543, 7.31, 9.754], [6.93, 6.488, 10.064], [8.232, 5.924, 13.187], [0.326, 8.301, 8.596], [8.077, 8.88, 11.539], [5.387, 7.601, 8.204], [7.51, 8.94, 7.137], [6.535, 0.08, 12.332], [4.183, 5.903, 12.686], [2.685, 3.723, 7.938], [7.8, 0.941, 7.728], [1.368, 3.668, 11.015], [9.202, 10.196, 5.582], [5.861, 1.336, 11.567], [0.176, 9.542, 5.913], [3.277, 6.227, 11.391], [9.549, 5.746, 5.834], [2.884, 1.236, 11.285], [8.923, 6.509, 11.844], [5.148, 8.707, 5.942], [6.307, 1.23, 8.375], [0.181, 9.492, 7.527], [1.629, 8.83, 11.174], [6.604, 5.533, 13.462], [9.545, 7.984, 9.568], [4.263, 6.428, 10.141], [7.371, 5.127, 9.28], [5.132, 10.328, 6.198], [8.932, 1.943, 11.809], [1.743, 5.409, 5.998], [5.978, 4.854, 8.44], [2.292, 4.998, 11.031], [0.517, 6.892, 7.805], [3.252, 1.609, 9.733], [5.322, 6.598, 13.593], [0.481, 6.482, 6.231], [0.49, 7.967, 5.446], [2.345, 2.781, 5.513], [3.814, 0.568, 5.653], [5.627, 8.706, 10.591], [1.561, 8.688, 9.554], [10.423, 4.148, 11.479], [2.765, 4.144, 6.368], [6.256, 7.944, 6.873], [7.963, 4.061, 10.365], [5.998, 7.973, 13.024], [8.501, 5.274, 8.11], [4.319, 1.106, 11.952], [6.557, 0.323, 5.536], [7.849, 10.387, 6.466], [6.53, 9.02, 11.909], [0.162, 8.577, 11.818], [1.267, 0.123, 5.341], [1.059, 2.917, 9.599], [5.297, 0.058, 7.824], [2.272, 2.344, 8.684], [1.971, 1.234, 7.554], [5.749, 4.013, 7.05], [7.004, 6.656, 6.255], [9.315, 7.954, 11.176], [9.958, 2.314, 24.224], [1.89, 0.48, 21.044], [4.496, 7.644, 20.859], [0.438, 5.994, 20.497], [8.48, 1.136, 17.172], [3.56, 4.062, 24.65], [2.118, 7.561, 23.129], [4.709, 5.811, 24.217], [3.042, 4.204, 19.19], [8.533, 3.92, 17.61], [4.676, 8.814, 18.631], [9.956, 5.813, 24.232], [5.958, 5.812, 22.632], [6.0, 0.56, 24.598], [8.451, 0.656, 19.417], [1.726, 4.114, 20.953], [8.809, 7.564, 24.659], [9.909, 0.644, 20.79], [8.812, 0.57, 24.659], [1.659, 8.962, 18.986], [8.81, 4.061, 24.654], [4.707, 9.308, 24.222], [0.5, 9.324, 20.507], [0.708, 9.306, 22.647], [4.201, 9.291, 16.003], [8.372, 7.748, 19.102], [2.54, 7.282, 17.069], [0.751, 4.064, 24.597], [7.03, 7.635, 20.726], [4.344, 5.903, 18.988], [7.26, 5.685, 19.083], [3.236, 9.31, 22.835], [4.081, 3.529, 17.441], [9.916, 6.5, 18.574], [3.118, 7.632, 19.224], [8.488, 2.314, 22.835], [0.752, 0.563, 24.597], [7.374, 7.563, 23.125], [9.458, 9.43, 19.028], [3.56, 7.561, 24.649], [9.959, 9.312, 24.234], [5.641, 5.946, 20.499], [8.487, 9.315, 22.848], [3.232, 5.811, 22.834], [5.718, 2.227, 20.627], [0.715, 2.312, 22.641], [4.556, 3.887, 20.494], [7.158, 0.578, 21.053], [0.706, 5.816, 22.645], [3.239, 2.31, 22.84], [6.001, 4.068, 24.597], [0.927, 2.11, 20.493], [3.561, 0.559, 24.653], [5.587, 9.394, 20.454], [7.034, 4.164, 21.016], [2.15, 2.473, 18.988], [9.769, 7.607, 20.805], [7.374, 0.564, 23.131], [1.854, 7.466, 21.007], [8.486, 5.814, 22.844], [6.0, 7.558, 24.593], [8.575, 8.49, 15.496], [7.371, 4.064, 23.125], [5.919, 9.594, 17.075], [4.707, 2.311, 24.23], [3.05, 1.948, 15.386], [5.961, 2.318, 22.647], [6.926, 9.832, 18.917], [0.75, 7.563, 24.607], [5.961, 9.307, 22.64], [2.122, 4.061, 23.124], [2.124, 0.56, 23.126], [7.566, 7.979, 17.25], [6.849, 3.338, 13.89], [10.024, 2.137, 18.867], [9.174, 1.012, 13.486], [9.17, 9.867, 14.056], [7.247, 2.48, 19.263], [1.303, 1.524, 15.39], [0.557, 5.557, 16.246], [7.99, 2.088, 14.452], [5.318, 1.13, 16.996], [4.638, 0.648, 20.408], [8.518, 4.285, 13.031], [6.934, 9.592, 15.423], [2.396, 8.095, 14.425], [1.768, 5.838, 18.936], [8.028, 4.184, 19.446], [0.398, 1.489, 13.884], [0.67, 6.788, 17.222], [10.327, 8.08, 16.475], [5.537, 3.253, 15.122], [9.434, 2.494, 17.309], [9.505, 4.362, 20.234], [4.495, 2.415, 16.286], [1.109, 0.147, 16.113], [0.304, 2.722, 16.247], [4.786, 6.749, 15.084], [3.411, 7.848, 15.619]]}, "structure_after_r2SCAN": {"cell_angstrom": [10.5, 10.5, 30.0], "elements": "Si O O O O O O Si O Si O O Si O Si Si O O O O O O O Si O Si Si Si O Si O O Si O Si O O O Si Si O O O O O O Si Si O O O O O O Si Si O O O O O Si Si O O O O Si O Si O Si Hf O O Hf O O Hf Hf Hf O O Hf O O Hf O O O O O O Hf Hf O O Hf O O O O O O O O Hf O O Hf O O Hf Hf O O Hf O O O O O O Hf O Hf O O O Hf O O O Hf Hf Hf Hf O O O O O Hf Hf O Ti O Ti O O V O O O O O O O O V O V O O V O V O O O V", "tags": "111010101010111010011001010101100011111010010110000111001101001101000001211112221112221121212212111211121112221221221211222121111212212121212222111111111111111111111111111", "positions_angstrom": [[8.998, 3.702, 11.619], [2.308, 10.263, 11.499], [8.624, 7.069, 14.484], [4.388, 4.452, 6.226], [2.452, 7.534, 11.719], [7.135, 4.186, 6.159], [1.904, 2.411, 11.881], [8.097, 5.47, 6.535], [6.401, 2.797, 12.356], [2.338, 1.19, 5.97], [6.256, 1.428, 9.99], [5.652, 2.505, 7.604], [5.531, 7.332, 9.76], [6.922, 6.516, 10.057], [8.264, 6.13, 13.265], [0.326, 8.301, 8.596], [8.053, 9.041, 11.476], [5.387, 7.601, 8.204], [7.51, 8.94, 7.137], [6.4, 0.142, 12.322], [4.246, 5.976, 12.721], [2.685, 3.723, 7.938], [7.8, 0.941, 7.728], [1.36, 3.666, 10.998], [9.202, 10.196, 5.582], [5.865, 1.468, 11.588], [0.176, 9.542, 5.913], [3.299, 6.196, 11.429], [9.549, 5.746, 5.834], [2.888, 1.255, 11.299], [8.908, 6.692, 11.892], [5.148, 8.707, 5.942], [6.307, 1.23, 8.375], [0.181, 9.492, 7.527], [1.658, 8.82, 11.172], [6.657, 5.684, 13.55], [9.539, 8.034, 9.565], [4.251, 6.461, 10.163], [7.371, 5.151, 9.288], [5.132, 10.328, 6.198], [9.095, 2.13, 11.941], [1.743, 5.409, 5.998], [5.978, 4.854, 8.44], [2.437, 4.876, 11.08], [0.517, 6.892, 7.805], [3.233, 1.609, 9.736], [5.348, 6.718, 13.64], [0.481, 6.482, 6.231], [0.49, 7.967, 5.446], [2.345, 2.781, 5.513], [3.814, 0.568, 5.653], [5.601, 8.737, 10.574], [1.576, 8.669, 9.549], [10.466, 4.326, 11.412], [2.765, 4.144, 6.368], [6.256, 7.944, 6.873], [7.98, 4.136, 10.411], [6.031, 8.07, 13.024], [8.501, 5.274, 8.11], [4.31, 1.429, 11.981], [6.557, 0.323, 5.536], [7.849, 10.387, 6.466], [6.503, 9.11, 11.876], [0.16, 8.736, 11.782], [1.267, 0.123, 5.341], [1.044, 2.945, 9.564], [5.297, 0.058, 7.824], [2.272, 2.344, 8.684], [1.971, 1.234, 7.554], [5.749, 4.013, 7.05], [7.004, 6.656, 6.255], [9.303, 8.107, 11.173], [10.043, 3.084, 24.328], [1.993, 1.269, 21.129], [4.6, 8.398, 20.954], [0.564, 6.742, 20.605], [8.489, 1.866, 17.33], [3.645, 4.832, 24.755], [2.203, 8.331, 23.233], [4.794, 6.58, 24.321], [3.178, 4.936, 19.307], [8.625, 4.666, 17.72], [4.835, 9.524, 18.708], [10.041, 6.583, 24.337], [6.043, 6.582, 22.736], [6.085, 1.33, 24.702], [8.568, 1.376, 19.528], [1.848, 4.883, 21.048], [8.893, 8.334, 24.764], [10.012, 1.41, 20.902], [8.897, 1.34, 24.763], [1.844, 9.737, 19.078], [8.894, 4.831, 24.758], [4.792, 10.078, 24.327], [0.66, 10.093, 20.592], [0.793, 10.076, 22.752], [4.576, 9.602, 15.997], [8.509, 8.513, 19.27], [2.654, 7.951, 17.119], [0.836, 4.834, 24.701], [7.144, 8.376, 20.876], [4.483, 6.626, 19.08], [7.385, 6.45, 19.21], [3.321, 10.08, 22.939], [4.399, 4.062, 17.694], [10.057, 7.242, 18.681], [3.253, 8.371, 19.315], [8.572, 3.084, 22.939], [0.837, 1.333, 24.701], [7.458, 8.333, 23.23], [9.635, 10.176, 19.133], [3.645, 8.331, 24.754], [10.044, 10.082, 24.338], [5.761, 6.691, 20.614], [8.571, 10.085, 22.952], [3.317, 6.581, 22.938], [5.824, 2.98, 20.733], [0.8, 3.082, 22.746], [4.651, 4.635, 20.643], [7.25, 1.314, 21.134], [0.791, 6.586, 22.75], [3.324, 3.08, 22.945], [6.086, 4.838, 24.702], [1.013, 2.887, 20.588], [3.646, 1.329, 24.758], [5.708, 10.136, 20.552], [7.14, 4.931, 21.119], [2.201, 3.266, 19.047], [9.876, 8.352, 20.906], [7.459, 1.334, 23.235], [1.959, 8.23, 21.096], [8.57, 6.584, 22.948], [6.085, 8.328, 24.697], [8.669, 8.819, 15.512], [7.456, 4.834, 23.23], [6.185, 10.101, 17.157], [4.792, 3.081, 24.334], [3.116, 2.478, 15.775], [6.046, 3.088, 22.751], [7.146, 10.406, 19.04], [0.835, 8.333, 24.711], [6.046, 10.077, 22.744], [2.207, 4.831, 23.229], [2.208, 1.33, 23.231], [7.721, 8.534, 17.34], [6.929, 3.497, 13.938], [10.116, 2.871, 18.958], [9.406, 1.314, 13.651], [9.358, 10.124, 14.021], [7.37, 3.239, 19.399], [1.364, 2.065, 15.723], [0.717, 6.095, 16.466], [8.12, 2.349, 14.556], [5.474, 1.605, 17.141], [4.77, 1.394, 20.448], [8.593, 4.492, 13.071], [7.183, 10.112, 15.467], [2.653, 8.644, 14.428], [1.901, 6.583, 19.033], [8.145, 4.94, 19.551], [0.588, 1.805, 14.169], [0.808, 7.408, 17.336], [10.448, 8.618, 16.45], [5.637, 3.583, 15.188], [9.477, 3.209, 17.421], [9.636, 5.095, 20.332], [4.648, 2.916, 16.514], [1.087, 0.81, 16.624], [0.308, 3.373, 16.288], [4.785, 6.964, 15.109], [3.603, 8.276, 15.646]]}, "run_times": ["melt and quench of 2 cells with the learned potential PET-MAD, 64 runs (171 atoms): 2,806 to 5,474 s each on 4 vCPUs (AMD EPYC, Intel Xeon).", "r²SCAN relaxation, 127 runs (171 atoms): 115 to 875 s each on 16 vCPUs (AMD EPYC, Intel Xeon).", "HSE06 single point, 4 runs (171 atoms): 516 to 1,240 s each on 16 vCPUs (AMD EPYC, Intel Xeon)."]}